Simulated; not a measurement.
{"material": "Two layers of MoS₂, parallel, at +4% biaxial strain", "series": ["Two layers of MoS₂, parallel: the biaxial strain changes"], "method": "Plane-wave PAW DFT in VASP, with static nuclei and a dipole correction, for a free-standing stack. It's relaxed in r²SCAN+rVV10 at 380 eV and 12×12 k-points, and again in each of rev-vdW-DF2, optB86b-vdW and LDA, on that method's own lattice. The lattice is the lone layer's, with the stated strain (positive is tensile). HSE06-D3(BJ) gives single points on the r²SCAN+rVV10 structures, at 350 eV and 9×9 k-points. Levels are generalised Kohn–Sham ones, on the mesh and the lines of symmetry, or for HSE06 on its mesh and at the main method's edges and valleys. Spin–orbit coupling is left out unless it's named, and starts with spin were tried in r²SCAN+rVV10. Each layer's type of structure is assumed, and it may never have been made in that form. The whole upper layer is shifted along the cell's long diagonal, and at each shift only its mean place in the plane is held. Each stacking keeps its symmetry, which in the hollows is threefold. Barriers and stresses are read from a Fourier series through those energies and slopes. Real bilayers switch by moving their walls, so the barrier gives no coercive field. The FFT grids are set by hand, so that compared runs share them, and VASP warns wherever one is under its accurate size.", "definitions": "In the eclipsed stacking the facing anions lie over each other, and the hollow ones are a third and two thirds of the cell's long diagonal from it. A stacking's letters are its planes' sites from the bottom, with capitals for the anions and a space between layers. Two layers are parallel if the sites run the same way from the first plane of each to its second. The binding energy is against the layers alone on the same lattice, per area of one interface, and a spacing is between the facing planes of atoms. The potential's step is the electrostatic potential in the vacuum above less that below, and so is positive where the dipole points up. An electron's vacuum level is that much higher below than above. The polarisation is the dipole per area, which is ε₀ times the step. The moved electrons are those that cross the middle of a gap as the layers are put together.", "known_errors": ["Against measurements, r²SCAN+rVV10's mean absolute error, as a share of their mean, is 16% for the steps of BN's and four dichalcogenides' parallel stacks of 2 to 6 layers (chiefly Wang et al., arXiv:2108.07659, and Cao et al., arXiv:2407.20303; 14 values, mostly too low; 18% in changes between like cases, with 13 of 16 the right way; mark met); 2.8% for a BN bilayer's steps up to 1.7 GPa (arXiv:2609.30491; 5 values, mostly too high; 13% in changes between like cases, with 10 of 10 the right way; mark met); 6% for the splittings at K between the layers of WSe₂ (2 values; 36% in changes between like cases, with 1 of 1 the right way; mark met); 7% for bilayers' shear modes (10 values, mostly too low; 29% in changes between like cases, with 4 of 4 the right way; mark met); 6% for their breathing modes (7 values, mostly too low; 48% in changes between like cases, with 5 of 5 the right way; mark met); 51% for a shear wall's width in WS₂ (Weston et al., arXiv:1911.12664, who don't define it; 1 value, too high; mark missed); 0.3% for hexagonal layers' lattice constants, against their bulk crystals' (11 values, mostly too high; 2.2% in changes between like cases, with 53 of 53 the right way; mark met); 1.6% for the distances between layers' middles, against their bulk crystals' (13 values, mostly too high; 3.4% in changes between like cases, with 67 of 67 the right way; mark met). The marks are our own, and were set beforehand.", "Barriers and binding energies weren't checked against measurements. In an early sample of these bilayers, the bridge's energy differs from the RPA's by 6% (40 cases, and 30% at worst) in r²SCAN+rVV10, and by 77% (40 cases, mostly above, and 124% at worst) in HSE06-D3(BJ). Neither the RPA nor HSE06-D3(BJ) has its own spacings, on which that energy depends steeply.", "The LDA has no long-range dispersion. Its binding energies in an early sample of bilayers differ from r²SCAN+rVV10's by 34% (144 cases, mostly below, and 50% at worst).", "In an early sample, Quantum ESPRESSO differs from VASP by 7% (47 cases, mostly below, and at worst −9.9 against +1.9 mV) in the step, and 11% (56 cases, mostly below, and 18% at worst) in the bridge's energy. Each such percentage is the sum of the differences' sizes over the sum of the values'. A later case can differ by more than the sample's worst.", "A Janus layer's own step differs between the codes through Quantum ESPRESSO's potentials, which were made for PBE. In one MoSSe layer its step is 11% under VASP's with PseudoDojo's and 5% over with SG15's, while harder potentials move VASP's by under 2%.", "Band edges and gaps weren't checked against measurements. These methods' gaps, HSE06's included, are usually under a free layer's quasiparticle gap."], "layers_from_the_bottom": [{"layer": "MoS₂", "structure": "trigonal prismatic (H)", "r²SCAN+rVV10": {"own_lattice_constant_A": 3.171, "strain_percent": 4.0, "size_of_its_own_step_V": 0.0}}], "symmetry": "The two hollow stackings are each other's mirror images, with the same energy and opposite dipoles. So only the first is listed, and the bridge and the eclipsed stacking have no vertical dipole.", "lattice_constant_A": {"r²SCAN+rVV10": 3.298, "rev-vdW-DF2": 3.29, "optB86b-vdW": 3.288, "LDA": 3.245}, "binding_energy_in_the_lower_hollow_meV_per_A2": {"r²SCAN+rVV10": 20.63, "LDA": 13.61}, "stackings": {"first hollow": {"sites": "AbA BcB", "spacing_A": {"r²SCAN+rVV10": 3.047, "rev-vdW-DF2": 2.958, "optB86b-vdW": 2.974, "LDA": 2.815}, "potential's_step_mV": {"r²SCAN+rVV10": -66.1, "rev-vdW-DF2": -75.4, "optB86b-vdW": -71.7, "LDA": -101.5, "HSE06-D3(BJ)": -60.9}, "upward_force_left_on_the_upper_layer_eV_per_A_per_cell": {"HSE06-D3(BJ)": -0.114}, "electrons_moved_up_1e12_per_cm2": {"r²SCAN+rVV10": [2.16]}, "rise_of_the_mean_potential_at_the_atoms_between_the_layers_mV": {"r²SCAN+rVV10": -65.3, "rev-vdW-DF2": -74.4, "rev-vdW-DF2 with spin–orbit coupling": -74.4, "optB86b-vdW": -70.8, "LDA": -100.3, "HSE06": -60.4}, "shear_mode_of_rigid_layers_per_cm": {"r²SCAN+rVV10": 22.1, "rev-vdW-DF2": 23.5, "optB86b-vdW": 23.0, "LDA": 26.9}, "breathing_mode_of_rigid_layers_per_cm": {"r²SCAN+rVV10": 37.0, "rev-vdW-DF2": 38.4, "optB86b-vdW": 37.7, "LDA": 40.6}, "gap_eV": {"r²SCAN+rVV10": 0.45, "rev-vdW-DF2": 0.439, "rev-vdW-DF2 with spin–orbit coupling": 0.434, "optB86b-vdW": 0.463, "LDA": 0.363, "HSE06": 0.798}, "valence_and_conduction_edges_against_the_vacuum_above_eV": {"r²SCAN+rVV10": [-5.53, -5.08], "rev-vdW-DF2": [-5.532, -5.093], "rev-vdW-DF2 with spin–orbit coupling": [-5.53, -5.096], "optB86b-vdW": [-5.499, -5.037], "LDA": [-5.412, -5.049], "HSE06": [-5.774, -4.976]}, "their_places": {"r²SCAN+rVV10": ["Γ, with 45% and 55% on the layers from the bottom", "K, with 100% and 0% on the layers from the bottom"], "rev-vdW-DF2 with spin–orbit coupling": ["Γ, with 45% and 55% on the layers from the bottom", "K, with 100% and 0% on the layers from the bottom"], "HSE06": ["Γ, with 46% and 55% on the layers from the bottom", "K, with 100% and 0% on the layers from the bottom"]}, "splitting_of_the_top_two_filled_levels_at_K_meV": {"r²SCAN+rVV10": 70.0, "rev-vdW-DF2": 81.0, "rev-vdW-DF2 with spin–orbit coupling": 81.0, "optB86b-vdW": 77.0, "LDA": 112.0, "HSE06": 65.0}}, "bridge": {"sites": "midway between the hollows", "energy_over_the_first_hollow_meV_per_cell": {"r²SCAN+rVV10": 16.93, "LDA": 22.86, "HSE06-D3(BJ)": 27.1}, "spacing_A": {"r²SCAN+rVV10": 3.162, "LDA": 2.962}, "upward_force_left_on_the_upper_layer_eV_per_A_per_cell": {"HSE06-D3(BJ)": -0.104}}, "eclipsed": {"sites": "AbA AbA", "energy_over_the_first_hollow_meV_per_cell": {"r²SCAN+rVV10": 78.35, "optB86b-vdW": 80.48, "LDA": 83.43, "HSE06-D3(BJ)": 126.35}, "spacing_A": {"r²SCAN+rVV10": 3.713, "rev-vdW-DF2": 3.634, "optB86b-vdW": 3.638, "LDA": 3.641}, "upward_force_left_on_the_upper_layer_eV_per_A_per_cell": {"HSE06-D3(BJ)": -0.082}}}, "sliding_between_the_hollows": {"change_in_the_step_from_the_first_to_the_second_mV": {"r²SCAN+rVV10": 132.2, "rev-vdW-DF2": 150.8, "optB86b-vdW": 143.5, "LDA": 203.0, "HSE06-D3(BJ)": 121.8}, "half_the_change_in_polarisation_pC_per_m": {"r²SCAN+rVV10": 0.585, "rev-vdW-DF2": 0.668, "optB86b-vdW": 0.635, "LDA": 0.899, "HSE06-D3(BJ)": 0.539}, "methods_agree_on_that_change's_sign": "yes", "barrier_from_the_lower_hollow_meV_per_cell": {"r²SCAN+rVV10": 16.93, "LDA": 22.86}, "barrier_from_the_lower_hollow_meV_per_A2": {"r²SCAN+rVV10": 1.797, "LDA": 2.507}, "largest_shear_stress_out_of_the_lower_hollow_MPa": {"r²SCAN+rVV10": 477.0, "optB86b-vdW": 514.0, "LDA": 685.0}}, "lone_wall_between_opposite_domains": {"model": "These are worked out from each method's sliding curve and the layer's stiffness, by the continuum Frenkel–Kontorova model of two flat sheets that share the strain, and not from a cell with a wall in it. A shear wall runs along the slip, and a tensile one across it. The width is the slip over its steepest gradient.", "layer's_C11_and_C12_N_per_m": {"r²SCAN+rVV10": [108.7, 28.0], "rev-vdW-DF2": [102.9, 25.0], "optB86b-vdW": [103.7, 25.3], "LDA": [109.7, 26.8]}, "shear_wall's_energy_eV_per_nm": {"r²SCAN+rVV10": 0.857, "rev-vdW-DF2": 0.888, "optB86b-vdW": 0.872, "LDA": 1.017}, "shear_wall's_width_nm": {"r²SCAN+rVV10": 3.56, "rev-vdW-DF2": 3.3, "optB86b-vdW": 3.38, "LDA": 3.01}, "tensile_wall's_energy_eV_per_nm": {"r²SCAN+rVV10": 1.406, "rev-vdW-DF2": 1.444, "optB86b-vdW": 1.419, "LDA": 1.654}, "tensile_wall's_width_nm": {"r²SCAN+rVV10": 5.85, "rev-vdW-DF2": 5.37, "optB86b-vdW": 5.5, "LDA": 4.9}}, "r²SCAN+rVV10_along_the_long_diagonal": {"shift_from_the_eclipsed_stacking_A": [0.0, 0.952, 1.904, 2.38, 2.856], "energy_meV_per_cell": [78.35, 50.59, 0.0, 9.69, 16.93], "spacing_A": [3.713, 3.437, 3.047, 3.113, 3.162], "potential's_step_mV": [0.0, -10.3, -66.1, -42.3, 0.0]}, "r²SCAN+rVV10_structure_in_the_first_hollow": {"cell_A": [[2.8562, -1.649, 0.0], [2.8562, 1.649, 0.0], [0.0, 0.0, 24.0]], "fractional_positions": {"S": "0.0000 0.0000 0.3098; 0.0000 0.0000 0.4365; 0.3333 0.3333 0.5635; 0.3333 0.3333 0.6902", "Mo": "0.3333 0.3333 0.3732; 0.6667 0.6667 0.6268"}}, "run_times": ["r²SCAN+rVV10 relaxation in VASP, 8 runs (3 to 6 atoms): 41 to 218 s each on 8 vCPUs (AMD EPYC).", "r²SCAN+rVV10 relaxation in VASP, 4 runs (6 atoms): 197 to 273 s each on 16 vCPUs (AMD EPYC).", "r²SCAN+rVV10 single point and bands in VASP (6 atoms): 137 s on 16 vCPUs (AMD EPYC).", "r²SCAN+rVV10 single points in VASP (6 atoms): 604 s on 8 vCPUs (AMD EPYC).", "rev-vdW-DF2 relaxation in VASP, 10 runs (3 to 6 atoms): 25 to 243 s each on 8 vCPUs (AMD EPYC, Intel Xeon).", "rev-vdW-DF2 single point and bands in VASP (6 atoms): 102 s on 8 vCPUs (AMD EPYC).", "rev-vdW-DF2 single point and bands with spin–orbit coupling in VASP (6 atoms): 257 s on 16 vCPUs (AMD EPYC).", "rev-vdW-DF2 single points in VASP (6 atoms): 392 s on 8 vCPUs (AMD EPYC).", "optB86b-vdW relaxation in VASP, 10 runs (3 to 6 atoms): 21 to 227 s each on 8 vCPUs (AMD EPYC).", "optB86b-vdW single point and bands in VASP (6 atoms): 89 s on 8 vCPUs (AMD EPYC).", "optB86b-vdW single points in VASP (6 atoms): 260 s on 8 vCPUs (AMD EPYC).", "LDA relaxation in VASP, 10 runs (3 to 6 atoms): 24 to 213 s each on 8 vCPUs (AMD EPYC, Intel Xeon).", "LDA single point and bands in VASP (6 atoms): 76 s on 8 vCPUs (AMD EPYC).", "LDA single points in VASP (6 atoms): 168 s on 8 vCPUs (AMD EPYC).", "HSE06-D3(BJ) single point in VASP, 3 runs (6 atoms): 662 to 1,364 s each on 32 vCPUs (AMD EPYC).", "r²SCAN+rVV10 single points with spin in VASP (6 atoms): 420 s on 8 vCPUs (AMD EPYC).", "r²SCAN+rVV10 single points of the layers, together and alone, in VASP (6 atoms): 311 s on 8 vCPUs (AMD EPYC)."]}